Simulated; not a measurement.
{"series": "A molecule breaks one of a surface atom's bonds (the proton's relay: none; the surface: β-Si₃N₄(10-10) with 4.5 NH₂ and 4.5 NH per nm²; the site: 1; the bond: to *N (a back bond); the atom's end groups: (NH₂); the atom's bonds to the solid: 3)", "what_changes": "the etchant", "about": "These values are gathered from the members' own records, and the series may have further members that aren't given here. A pair of members is compared in the methods that have both. The methods disagree on it if two put it in opposite orders, each by more than any stated margin, and it's otherwise too close to tell if one is within that margin. Signs are counted likewise. A percentage is null where the mean size is within the margin. Agreement between methods doesn't show that they're right.", "quantities": [{"quantity": "the barrier from the lowest earlier minimum on the surface to the saddle, in eV", "methods_and_checks": ["Plane-wave PAW DFT on slabs in VASP 6.6.1, with no zero-point terms. A learned potential proposed the structures, r²SCAN+rVV10 converged them, and any other method is a single point on those. Where 17 saddles from the same search were set against experiments, mostly for small molecules on silicon and metals, r²SCAN+rVV10's energy from the gas was off by 0.38 eV on average (70% of their mean size), and too low in 16. Against seven measured activation energies of eliminations from silanes, halodisilanes and germanes in the gas, r²SCAN+rVV10 with zero-point terms was off by 0.18 eV on average (8%), and missed our mark on the changes between like reactions (0.28 eV off, or about 100% of their mean size). On those molecules ωB97M-V (7%) and CCSD(T) (5%) met our marks. The highest step of one atom's removal didn't predict the measured activation energies of eight whole etches of Si and SiO₂, and missed our mark. Three of those, all by halogens or their atoms, had a stage for which no path to a stable product was found, and the other five were off by 0.8 eV on average (about 80%). These checks, and any counts of repeated searches, are from calculations in our DFT code, another code. The quickest 26 of 28 steps that were searched afresh in both codes had the same sort of outcome, though in one a search found only a part of the path. Their r²SCAN+rVV10 barriers and other energies differed by a mean 0.018 eV (under 2%), and by at most 0.05 eV but for two reaction energies (0.13 and 0.28 eV), whose searches probably found different products. The other 2 weren't compared. RPBE has no dispersion term, so can put a state that dispersion binds, as it does a large adsorbed molecule, far too high. The methods' agreement is therefore also counted without it. A value “on a cluster” is a hybrid's on the slab, corrected to the named method on a cluster that is cut from it, and so isn't independent of that hybrid's."], "members": [{"member": "HCl", "note": "Its own record lists a doubt. Its path starts with one bond already parted, for which no saddle was located. In its adsorbed complex a proton is shared or has passed to a base.", "r²SCAN+rVV10": 2.25, "CCSD(T) on a cluster": 2.33, "HSE06-D3(BJ)": 2.32, "rev-vdW-DF2": 2.15, "RPBE": 2.21, "ωB97M-V on a cluster": 2.29}, {"member": "HF", "note": "Its own record lists a doubt.", "r²SCAN+rVV10": 1.7, "CCSD(T) on a cluster": 1.96, "HSE06-D3(BJ)": 1.82, "rev-vdW-DF2": 1.6, "RPBE": 1.67, "ωB97M-V on a cluster": 1.83}, {"member": "H₂O", "note": "Its path reached no stable product."}], "agreement": {"margin": 0.03, "all methods but CCSD(T) on a cluster and RPBE and ωB97M-V on a cluster": {"on_each_member's_sign": {"agree": 2, "disagree": 0}, "on_each_pair's_order": {"agree": 1, "disagree": 0}}, "all methods": {"on_each_member's_sign": {"agree": 2, "disagree": 0}, "on_each_pair's_order": {"agree": 1, "disagree": 0}}, "HSE06-D3(BJ) against r²SCAN+rVV10": {"on_each_member's_sign": {"agree": 2, "disagree": 0}, "on_each_pair's_order": {"agree": 1, "disagree": 0}, "mean_difference": 0.095, "mean_absolute_difference_as_percent_of_the_mean_size": 4.8, "mean_absolute_difference_in_changes_between_members_as_percent_of_their_mean_size": 9.1}, "rev-vdW-DF2 against r²SCAN+rVV10": {"on_each_member's_sign": {"agree": 2, "disagree": 0}, "on_each_pair's_order": {"agree": 1, "disagree": 0}, "mean_difference": -0.1, "mean_absolute_difference_as_percent_of_the_mean_size": 5.1, "mean_absolute_difference_in_changes_between_members_as_percent_of_their_mean_size": 0.0}, "CCSD(T) on a cluster against r²SCAN+rVV10": {"on_each_member's_sign": {"agree": 2, "disagree": 0}, "on_each_pair's_order": {"agree": 1, "disagree": 0}, "mean_difference": 0.17, "mean_absolute_difference_as_percent_of_the_mean_size": 8.6, "mean_absolute_difference_in_changes_between_members_as_percent_of_their_mean_size": 32.7}, "RPBE against r²SCAN+rVV10": {"on_each_member's_sign": {"agree": 2, "disagree": 0}, "on_each_pair's_order": {"agree": 1, "disagree": 0}, "mean_difference": -0.035, "mean_absolute_difference_as_percent_of_the_mean_size": 1.8, "mean_absolute_difference_in_changes_between_members_as_percent_of_their_mean_size": 1.8}, "ωB97M-V on a cluster against r²SCAN+rVV10": {"on_each_member's_sign": {"agree": 2, "disagree": 0}, "on_each_pair's_order": {"agree": 1, "disagree": 0}, "mean_difference": 0.085, "mean_absolute_difference_as_percent_of_the_mean_size": 4.3, "mean_absolute_difference_in_changes_between_members_as_percent_of_their_mean_size": 16.4}}}, {"quantity": "the largest rise on the whole way from the reactants to the products, any desorption included, in eV", "methods_and_checks": ["Plane-wave PAW DFT on slabs in VASP 6.6.1, with no zero-point terms. A learned potential proposed the structures, r²SCAN+rVV10 converged them, and any other method is a single point on those. Where 17 saddles from the same search were set against experiments, mostly for small molecules on silicon and metals, r²SCAN+rVV10's energy from the gas was off by 0.38 eV on average (70% of their mean size), and too low in 16. Against seven measured activation energies of eliminations from silanes, halodisilanes and germanes in the gas, r²SCAN+rVV10 with zero-point terms was off by 0.18 eV on average (8%), and missed our mark on the changes between like reactions (0.28 eV off, or about 100% of their mean size). On those molecules ωB97M-V (7%) and CCSD(T) (5%) met our marks. The highest step of one atom's removal didn't predict the measured activation energies of eight whole etches of Si and SiO₂, and missed our mark. Three of those, all by halogens or their atoms, had a stage for which no path to a stable product was found, and the other five were off by 0.8 eV on average (about 80%). These checks, and any counts of repeated searches, are from calculations in our DFT code, another code. The quickest 26 of 28 steps that were searched afresh in both codes had the same sort of outcome, though in one a search found only a part of the path. Their r²SCAN+rVV10 barriers and other energies differed by a mean 0.018 eV (under 2%), and by at most 0.05 eV but for two reaction energies (0.13 and 0.28 eV), whose searches probably found different products. The other 2 weren't compared. RPBE has no dispersion term, so can put a state that dispersion binds, as it does a large adsorbed molecule, far too high. The methods' agreement is therefore also counted without it. A value “on a cluster” is a hybrid's on the slab, corrected to the named method on a cluster that is cut from it, and so isn't independent of that hybrid's."], "members": [{"member": "HCl", "note": "Its own record lists a doubt. Its path starts with one bond already parted, for which no saddle was located. In its adsorbed complex a proton is shared or has passed to a base.", "r²SCAN+rVV10": 2.25, "CCSD(T) on a cluster": 2.33, "HSE06-D3(BJ)": 2.32, "rev-vdW-DF2": 2.15, "RPBE": 2.21, "ωB97M-V on a cluster": 2.29}, {"member": "HF", "note": "Its own record lists a doubt.", "r²SCAN+rVV10": 1.7, "CCSD(T) on a cluster": 1.96, "HSE06-D3(BJ)": 1.82, "rev-vdW-DF2": 1.6, "RPBE": 1.67, "ωB97M-V on a cluster": 1.83}, {"member": "H₂O", "note": "Its path reached no stable product."}], "agreement": {"margin": 0.03, "all methods but CCSD(T) on a cluster and RPBE and ωB97M-V on a cluster": {"on_each_member's_sign": {"agree": 2, "disagree": 0}, "on_each_pair's_order": {"agree": 1, "disagree": 0}}, "all methods": {"on_each_member's_sign": {"agree": 2, "disagree": 0}, "on_each_pair's_order": {"agree": 1, "disagree": 0}}, "HSE06-D3(BJ) against r²SCAN+rVV10": {"on_each_member's_sign": {"agree": 2, "disagree": 0}, "on_each_pair's_order": {"agree": 1, "disagree": 0}, "mean_difference": 0.095, "mean_absolute_difference_as_percent_of_the_mean_size": 4.8, "mean_absolute_difference_in_changes_between_members_as_percent_of_their_mean_size": 9.1}, "rev-vdW-DF2 against r²SCAN+rVV10": {"on_each_member's_sign": {"agree": 2, "disagree": 0}, "on_each_pair's_order": {"agree": 1, "disagree": 0}, "mean_difference": -0.1, "mean_absolute_difference_as_percent_of_the_mean_size": 5.1, "mean_absolute_difference_in_changes_between_members_as_percent_of_their_mean_size": 0.0}, "CCSD(T) on a cluster against r²SCAN+rVV10": {"on_each_member's_sign": {"agree": 2, "disagree": 0}, "on_each_pair's_order": {"agree": 1, "disagree": 0}, "mean_difference": 0.17, "mean_absolute_difference_as_percent_of_the_mean_size": 8.6, "mean_absolute_difference_in_changes_between_members_as_percent_of_their_mean_size": 32.7}, "RPBE against r²SCAN+rVV10": {"on_each_member's_sign": {"agree": 2, "disagree": 0}, "on_each_pair's_order": {"agree": 1, "disagree": 0}, "mean_difference": -0.035, "mean_absolute_difference_as_percent_of_the_mean_size": 1.8, "mean_absolute_difference_in_changes_between_members_as_percent_of_their_mean_size": 1.8}, "ωB97M-V on a cluster against r²SCAN+rVV10": {"on_each_member's_sign": {"agree": 2, "disagree": 0}, "on_each_pair's_order": {"agree": 1, "disagree": 0}, "mean_difference": 0.085, "mean_absolute_difference_as_percent_of_the_mean_size": 4.3, "mean_absolute_difference_in_changes_between_members_as_percent_of_their_mean_size": 16.4}}}, {"quantity": "the saddle's energy from the gas, in eV", "methods_and_checks": ["Plane-wave PAW DFT on slabs in VASP 6.6.1, with no zero-point terms. A learned potential proposed the structures, r²SCAN+rVV10 converged them, and any other method is a single point on those. Where 17 saddles from the same search were set against experiments, mostly for small molecules on silicon and metals, r²SCAN+rVV10's energy from the gas was off by 0.38 eV on average (70% of their mean size), and too low in 16. Against seven measured activation energies of eliminations from silanes, halodisilanes and germanes in the gas, r²SCAN+rVV10 with zero-point terms was off by 0.18 eV on average (8%), and missed our mark on the changes between like reactions (0.28 eV off, or about 100% of their mean size). On those molecules ωB97M-V (7%) and CCSD(T) (5%) met our marks. The highest step of one atom's removal didn't predict the measured activation energies of eight whole etches of Si and SiO₂, and missed our mark. Three of those, all by halogens or their atoms, had a stage for which no path to a stable product was found, and the other five were off by 0.8 eV on average (about 80%). These checks, and any counts of repeated searches, are from calculations in our DFT code, another code. The quickest 26 of 28 steps that were searched afresh in both codes had the same sort of outcome, though in one a search found only a part of the path. Their r²SCAN+rVV10 barriers and other energies differed by a mean 0.018 eV (under 2%), and by at most 0.05 eV but for two reaction energies (0.13 and 0.28 eV), whose searches probably found different products. The other 2 weren't compared. RPBE has no dispersion term, so can put a state that dispersion binds, as it does a large adsorbed molecule, far too high. The methods' agreement is therefore also counted without it. A value “on a cluster” is a hybrid's on the slab, corrected to the named method on a cluster that is cut from it, and so isn't independent of that hybrid's."], "members": [{"member": "HCl", "note": "Its own record lists a doubt. Its path starts with one bond already parted, for which no saddle was located. In its adsorbed complex a proton is shared or has passed to a base.", "r²SCAN+rVV10": 0.73, "CCSD(T) on a cluster": 0.95, "HSE06-D3(BJ)": 0.75, "rev-vdW-DF2": 0.68, "RPBE": 1.23, "ωB97M-V on a cluster": 0.83}, {"member": "HF", "note": "Its own record lists a doubt.", "r²SCAN+rVV10": 0.83, "CCSD(T) on a cluster": 1.14, "HSE06-D3(BJ)": 0.99, "rev-vdW-DF2": 0.76, "RPBE": 1.17, "ωB97M-V on a cluster": 0.99}, {"member": "H₂O", "note": "Its path reached no stable product."}], "agreement": {"margin": 0.03, "all methods but CCSD(T) on a cluster and RPBE and ωB97M-V on a cluster": {"on_each_member's_sign": {"agree": 2, "disagree": 0}, "on_each_pair's_order": {"agree": 1, "disagree": 0}}, "all methods": {"on_each_member's_sign": {"agree": 2, "disagree": 0}, "on_each_pair's_order": {"agree": 0, "disagree": 1}}, "HSE06-D3(BJ) against r²SCAN+rVV10": {"on_each_member's_sign": {"agree": 2, "disagree": 0}, "on_each_pair's_order": {"agree": 1, "disagree": 0}, "mean_difference": 0.09, "mean_absolute_difference_as_percent_of_the_mean_size": 11.5, "mean_absolute_difference_in_changes_between_members_as_percent_of_their_mean_size": 140.0}, "rev-vdW-DF2 against r²SCAN+rVV10": {"on_each_member's_sign": {"agree": 2, "disagree": 0}, "on_each_pair's_order": {"agree": 1, "disagree": 0}, "mean_difference": -0.06, "mean_absolute_difference_as_percent_of_the_mean_size": 7.7, "mean_absolute_difference_in_changes_between_members_as_percent_of_their_mean_size": 20.0}, "CCSD(T) on a cluster against r²SCAN+rVV10": {"on_each_member's_sign": {"agree": 2, "disagree": 0}, "on_each_pair's_order": {"agree": 1, "disagree": 0}, "mean_difference": 0.265, "mean_absolute_difference_as_percent_of_the_mean_size": 34.0, "mean_absolute_difference_in_changes_between_members_as_percent_of_their_mean_size": 90.0}, "RPBE against r²SCAN+rVV10": {"on_each_member's_sign": {"agree": 2, "disagree": 0}, "on_each_pair's_order": {"agree": 0, "disagree": 1}, "mean_difference": 0.42, "mean_absolute_difference_as_percent_of_the_mean_size": 53.8, "mean_absolute_difference_in_changes_between_members_as_percent_of_their_mean_size": 160.0}, "ωB97M-V on a cluster against r²SCAN+rVV10": {"on_each_member's_sign": {"agree": 2, "disagree": 0}, "on_each_pair's_order": {"agree": 1, "disagree": 0}, "mean_difference": 0.13, "mean_absolute_difference_as_percent_of_the_mean_size": 16.7, "mean_absolute_difference_in_changes_between_members_as_percent_of_their_mean_size": 60.0}}}, {"quantity": "the adsorption energy, in eV", "methods_and_checks": ["Plane-wave PAW DFT on slabs in VASP 6.6.1, with no zero-point terms. A learned potential proposed the structures, r²SCAN+rVV10 converged them, and any other method is a single point on those. Where 17 saddles from the same search were set against experiments, mostly for small molecules on silicon and metals, r²SCAN+rVV10's energy from the gas was off by 0.38 eV on average (70% of their mean size), and too low in 16. Against seven measured activation energies of eliminations from silanes, halodisilanes and germanes in the gas, r²SCAN+rVV10 with zero-point terms was off by 0.18 eV on average (8%), and missed our mark on the changes between like reactions (0.28 eV off, or about 100% of their mean size). On those molecules ωB97M-V (7%) and CCSD(T) (5%) met our marks. The highest step of one atom's removal didn't predict the measured activation energies of eight whole etches of Si and SiO₂, and missed our mark. Three of those, all by halogens or their atoms, had a stage for which no path to a stable product was found, and the other five were off by 0.8 eV on average (about 80%). These checks, and any counts of repeated searches, are from calculations in our DFT code, another code. The quickest 26 of 28 steps that were searched afresh in both codes had the same sort of outcome, though in one a search found only a part of the path. Their r²SCAN+rVV10 barriers and other energies differed by a mean 0.018 eV (under 2%), and by at most 0.05 eV but for two reaction energies (0.13 and 0.28 eV), whose searches probably found different products. The other 2 weren't compared. RPBE has no dispersion term, so can put a state that dispersion binds, as it does a large adsorbed molecule, far too high. The methods' agreement is therefore also counted without it. A value “on a cluster” is a hybrid's on the slab, corrected to the named method on a cluster that is cut from it, and so isn't independent of that hybrid's."], "members": [{"member": "HCl", "note": "Its own record lists a doubt. Its path starts with one bond already parted, for which no saddle was located. In its adsorbed complex a proton is shared or has passed to a base.", "r²SCAN+rVV10": -1.52, "CCSD(T) on a cluster": -1.38, "HSE06-D3(BJ)": -1.57, "rev-vdW-DF2": -1.47, "RPBE": -0.97, "ωB97M-V on a cluster": -1.46}, {"member": "HF", "note": "Its own record lists a doubt.", "r²SCAN+rVV10": -0.88, "CCSD(T) on a cluster": -0.81, "HSE06-D3(BJ)": -0.83, "rev-vdW-DF2": -0.84, "RPBE": -0.5, "ωB97M-V on a cluster": -0.85}, {"member": "H₂O", "r²SCAN+rVV10": -0.61, "CCSD(T) on a cluster": -0.57, "HSE06-D3(BJ)": -0.59, "rev-vdW-DF2": -0.59, "RPBE": -0.21, "ωB97M-V on a cluster": -0.59}], "agreement": {"margin": 0.03, "all methods but CCSD(T) on a cluster and RPBE and ωB97M-V on a cluster": {"on_each_member's_sign": {"agree": 3, "disagree": 0}, "on_each_pair's_order": {"agree": 3, "disagree": 0}}, "all methods": {"on_each_member's_sign": {"agree": 3, "disagree": 0}, "on_each_pair's_order": {"agree": 3, "disagree": 0}}, "HSE06-D3(BJ) against r²SCAN+rVV10": {"on_each_member's_sign": {"agree": 3, "disagree": 0}, "on_each_pair's_order": {"agree": 3, "disagree": 0}, "mean_difference": 0.00667, "mean_absolute_difference_as_percent_of_the_mean_size": 4.0, "mean_absolute_difference_in_changes_between_members_as_percent_of_their_mean_size": 11.0}, "rev-vdW-DF2 against r²SCAN+rVV10": {"on_each_member's_sign": {"agree": 3, "disagree": 0}, "on_each_pair's_order": {"agree": 3, "disagree": 0}, "mean_difference": 0.0367, "mean_absolute_difference_as_percent_of_the_mean_size": 3.7, "mean_absolute_difference_in_changes_between_members_as_percent_of_their_mean_size": 3.3}, "CCSD(T) on a cluster against r²SCAN+rVV10": {"on_each_member's_sign": {"agree": 3, "disagree": 0}, "on_each_pair's_order": {"agree": 3, "disagree": 0}, "mean_difference": 0.0833, "mean_absolute_difference_as_percent_of_the_mean_size": 8.3, "mean_absolute_difference_in_changes_between_members_as_percent_of_their_mean_size": 11.0}, "RPBE against r²SCAN+rVV10": {"on_each_member's_sign": {"agree": 3, "disagree": 0}, "on_each_pair's_order": {"agree": 3, "disagree": 0}, "mean_difference": 0.443, "mean_absolute_difference_as_percent_of_the_mean_size": 44.2, "mean_absolute_difference_in_changes_between_members_as_percent_of_their_mean_size": 18.7}, "ωB97M-V on a cluster against r²SCAN+rVV10": {"on_each_member's_sign": {"agree": 3, "disagree": 0}, "on_each_pair's_order": {"agree": 3, "disagree": 0}, "mean_difference": 0.0367, "mean_absolute_difference_as_percent_of_the_mean_size": 3.7, "mean_absolute_difference_in_changes_between_members_as_percent_of_their_mean_size": 4.4}}}, {"quantity": "the reaction energy, in eV", "methods_and_checks": ["Plane-wave PAW DFT on slabs in VASP 6.6.1, with no zero-point terms. A learned potential proposed the structures, r²SCAN+rVV10 converged them, and any other method is a single point on those. Where 17 saddles from the same search were set against experiments, mostly for small molecules on silicon and metals, r²SCAN+rVV10's energy from the gas was off by 0.38 eV on average (70% of their mean size), and too low in 16. Against seven measured activation energies of eliminations from silanes, halodisilanes and germanes in the gas, r²SCAN+rVV10 with zero-point terms was off by 0.18 eV on average (8%), and missed our mark on the changes between like reactions (0.28 eV off, or about 100% of their mean size). On those molecules ωB97M-V (7%) and CCSD(T) (5%) met our marks. The highest step of one atom's removal didn't predict the measured activation energies of eight whole etches of Si and SiO₂, and missed our mark. Three of those, all by halogens or their atoms, had a stage for which no path to a stable product was found, and the other five were off by 0.8 eV on average (about 80%). These checks, and any counts of repeated searches, are from calculations in our DFT code, another code. The quickest 26 of 28 steps that were searched afresh in both codes had the same sort of outcome, though in one a search found only a part of the path. Their r²SCAN+rVV10 barriers and other energies differed by a mean 0.018 eV (under 2%), and by at most 0.05 eV but for two reaction energies (0.13 and 0.28 eV), whose searches probably found different products. The other 2 weren't compared. RPBE has no dispersion term, so can put a state that dispersion binds, as it does a large adsorbed molecule, far too high. The methods' agreement is therefore also counted without it. A value “on a cluster” is a hybrid's on the slab, corrected to the named method on a cluster that is cut from it, and so isn't independent of that hybrid's."], "members": [{"member": "HCl", "note": "Its own record lists a doubt. In its adsorbed complex a proton is shared or has passed to a base. It's to the lowest product found. The path's own is +0.46 eV in r²SCAN+rVV10. ", "r²SCAN+rVV10": 0.07, "HSE06-D3(BJ)": 0.1, "rev-vdW-DF2": 0.04, "RPBE": 0.56}, {"member": "HF", "note": "Its own record lists a doubt. It's to the lowest product found. The path's own is -0.60 eV in r²SCAN+rVV10.", "r²SCAN+rVV10": -0.85, "HSE06-D3(BJ)": -0.63, "rev-vdW-DF2": -0.77, "RPBE": -0.45}, {"member": "H₂O", "note": "Its path reached no stable product."}], "agreement": {"margin": 0.03, "all methods but RPBE": {"on_each_member's_sign": {"agree": 2, "disagree": 0}, "on_each_pair's_order": {"agree": 1, "disagree": 0}}, "all methods": {"on_each_member's_sign": {"agree": 2, "disagree": 0}, "on_each_pair's_order": {"agree": 1, "disagree": 0}}, "HSE06-D3(BJ) against r²SCAN+rVV10": {"on_each_member's_sign": {"agree": 2, "disagree": 0}, "on_each_pair's_order": {"agree": 1, "disagree": 0}, "mean_difference": 0.125, "mean_absolute_difference_as_percent_of_the_mean_size": 27.2, "mean_absolute_difference_in_changes_between_members_as_percent_of_their_mean_size": 20.7}, "rev-vdW-DF2 against r²SCAN+rVV10": {"on_each_member's_sign": {"agree": 2, "disagree": 0}, "on_each_pair's_order": {"agree": 1, "disagree": 0}, "mean_difference": 0.025, "mean_absolute_difference_as_percent_of_the_mean_size": 12.0, "mean_absolute_difference_in_changes_between_members_as_percent_of_their_mean_size": 12.0}, "RPBE against r²SCAN+rVV10": {"on_each_member's_sign": {"agree": 2, "disagree": 0}, "on_each_pair's_order": {"agree": 1, "disagree": 0}, "mean_difference": 0.445, "mean_absolute_difference_as_percent_of_the_mean_size": 96.7, "mean_absolute_difference_in_changes_between_members_as_percent_of_their_mean_size": 9.8}}}]}